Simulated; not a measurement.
{"material": "Ge/Hg₀.₄₃₇₅Zn₀.₅₆₂₅S₀.₈₇₅Se₀.₁₂₅ on GaAs(110)", "family": "junctions between semiconductors of different families", "design": {"substrate": "GaAs", "face": "110", "first": "Ge", "second": "Hg0.4375Zn0.5625S0.875Se0.125"}, "junction": "Ge/Hg₀.₄₃₇₅Zn₀.₅₆₂₅S₀.₈₇₅Se₀.₁₂₅ on GaAs(110)", "substrate": "GaAs", "face": "110", "method": "VASP. Each layer is strained to the substrate's lattice and relaxed in r²SCAN+rVV10. Its band edges are HSE06's, plus the shift that spin–orbit coupling gives the valence edge in r²SCAN. A superlattice of the two, relaxed in r²SCAN, lines them up. An alloy's conduction edge is the centre of its lowest unfolded valley. Its valence edge comes from the centre of its cell's three top levels, split again by the standard three-band formula, with its parents' calculated splitting under this strain and the cell's own strength of spin–orbit coupling.", "check_against_measurements": {"summary": "Against 14 measured junctions between families, the barrier for holes missed by 0.38 eV on average and by up to 0.75. Ten have germanium or its tin alloy as one side, six of them from one laboratory, and all ten steps came out too large in size. Only two join a III–V to a II–VI, and both came out about 0.2 eV too small. The other two, with silicon and copper chloride, came out 0.6 eV too small, and silicon-rich layers were left out of these rules after that was seen. Ten were measured on (001), where the offset depends on the interface's make-up, and all were calculated on (110). Barriers for electrons missed by 0.34 on average, their changes were no better than predicting none, and the gaps weren't scored.", "properties": {"barrier for holes": {"bar": "missed, with values 0.38 eV off on average against a bar of 0.34, though its error in a change is 0.17 where predicting no change has 0.49", "least_change_taken_as_resolved": "0.65 eV"}}, "failed": {"barrier for electrons": "an error in a change of 0.34 eV, against a bar of 0.17 and 0.33 for predicting no change"}}, "limits": "The atoms are at rest and the interfaces abrupt. Each layer is taken as coherent and uniform, whether or not it could be grown so. This method's gaps are mostly too small, by up to about 0.3 eV in cubic III–V compounds, 0.5 in cubic II–VI ones and 0.9 in ZnO, so it can close a narrow gap that is really open. Real interfaces between families mix and dope each other, which is left out. Against the centre of the top levels in cells of 256 atoms, in r²SCAN without spin–orbit coupling, an alloy's valence edge was mostly within 0.04 eV, but up to 0.12 too low in alloys of very unlike anions, whose highest, partly localised level lay up to 0.18 above it. The small cell also mixes the valleys, so the conduction edge can lie 0.3 eV above the cell's lowest level, and is then uncertain by about 0.1.", "definition": "A barrier is the step in energy that a carrier meets in passing from the first layer into the second, as the mean of the superlattice's two interfaces. For electrons it is the second layer's conduction edge less the first's, and for holes the first layer's valence edge less the second's.", "barriers_eV": {"HSE06": {"electrons": -0.602, "holes": 1.428}, "HSE06 with spin–orbit coupling": {"electrons": -0.602, "holes": 1.506}}, "alignment_as_calculated": "of type II, with electrons in the second layer and holes in the first, whose edges lie 0.11 eV apart (within the method's error of touching), though its smaller barrier is near enough to zero for the method's error to change the type", "first_layer": {"material": "Ge", "cell": "four atoms", "unstrained_a_by_Vegards_law_A": 5.65, "mean_strain_in_plane_percent": 0.02, "strain_along_growth_axis_percent": 0.04, "mean_tensile_stress_in_plane_GPa": -0.0, "mean_bond_lengths_A": {"Ge–Ge": 2.447}, "band_gap_eV": {"HSE06": 0.806, "HSE06 with spin–orbit coupling": 0.711}, "HSE06_valleys_above_conduction_edge_eV": {"L": [0.0, 0.0, -0.0, -0.0], "Γ": [0.08], "Δ": [0.24, 0.24, 0.24], "X": [0.44, 0.44, 0.44]}, "r2SCAN_splitting_of_top_two_valence_bands_eV": 0.002, "structure_before_relaxing": {"cell_A": [[3.996, 0.0, 0.0], [0.0, 5.651, 0.0], [0.0, 0.0, 3.995]], "symbols": ["Ge", "Ge", "Ge", "Ge"], "positions_A": [[0.0, 0.0, 0.999], [0.0, 1.413, 2.996], [1.998, 2.826, 2.996], [1.998, 4.238, 0.999]]}, "structure_after_relaxing": {"cell_A": [[3.996, 0.0, 0.0], [0.0, 5.651, 0.0], [0.0, 0.0, 3.997]], "symbols": ["Ge", "Ge", "Ge", "Ge"], "positions_A": [[0.0, 0.0, 0.999], [-0.0, 1.413, 2.998], [1.998, 2.826, 2.998], [1.998, 4.238, 0.999]]}}, "second_layer": {"material": "Hg0.4375Zn0.5625S0.875Se0.125", "cell": "one special quasirandom structure of 32 atoms", "unstrained_a_by_Vegards_law_A": 5.64, "mean_strain_in_plane_percent": 0.2, "strain_along_growth_axis_percent": -0.43, "mean_tensile_stress_in_plane_GPa": 0.5, "mean_bond_lengths_A": {"Hg–S": 2.55, "Hg–Se": 2.63, "Zn–S": 2.347, "Zn–Se": 2.447}, "band_gap_eV": {"HSE06": 1.632, "HSE06 with spin–orbit coupling": 1.615}, "HSE06_valleys_above_conduction_edge_eV": {"Γ": [0.0], "L": [1.53, 1.59, 1.58, 1.59], "X": [2.4, 2.4, 2.31], "Δ": [2.47, 2.48, 2.33]}, "splitting_of_top_two_valence_bands_from_its_parents_under_this_strain_eV": 0.011, "small_cells_own_highest_level_above_the_valence_edge_eV": 0.058, "structure_before_relaxing": {"cell_A": [[7.992, 0.0, 0.0], [0.0, 11.302, 0.0], [0.0, 0.0, 7.967]], "symbols": ["Hg", "S", "Hg", "S", "Hg", "Se", "Zn", "S", "Hg", "S", "Hg", "S", "Zn", "S", "Zn", "S", "Hg", "S", "Zn", "Se", "Zn", "S", "Zn", "S", "Zn", "S", "Hg", "S", "Zn", "S", "Zn", "S"], "positions_A": [[0.0, 0.0, 0.996], [0.0, 1.413, 2.988], [1.998, 2.826, 2.988], [1.998, 4.238, 0.996], [0.0, 0.0, 4.979], [0.0, 1.413, 6.971], [1.998, 2.826, 6.971], [1.998, 4.238, 4.979], [0.0, 5.651, 0.996], [0.0, 7.064, 2.988], [1.998, 8.476, 2.988], [1.998, 9.889, 0.996], [0.0, 5.651, 4.979], [0.0, 7.064, 6.971], [1.998, 8.476, 6.971], [1.998, 9.889, 4.979], [3.996, 0.0, 0.996], [3.996, 1.413, 2.988], [5.994, 2.826, 2.988], [5.994, 4.238, 0.996], [3.996, 0.0, 4.979], [3.996, 1.413, 6.971], [5.994, 2.826, 6.971], [5.994, 4.238, 4.979], [3.996, 5.651, 0.996], [3.996, 7.064, 2.988], [5.994, 8.476, 2.988], [5.994, 9.889, 0.996], [3.996, 5.651, 4.979], [3.996, 7.064, 6.971], [5.994, 8.476, 6.971], [5.994, 9.889, 4.979]]}, "structure_after_relaxing": {"cell_A": [[7.992, 0.0, 0.0], [0.0, 11.302, 0.0], [0.0, 0.0, 7.942]], "symbols": ["Hg", "S", "Hg", "S", "Hg", "Se", "Zn", "S", "Hg", "S", "Hg", "S", "Zn", "S", "Zn", "S", "Hg", "S", "Zn", "Se", "Zn", "S", "Zn", "S", "Zn", "S", "Hg", "S", "Zn", "S", "Zn", "S"], "positions_A": [[-0.032, -0.025, 0.968], [-0.116, 1.517, 3.002], [2.025, 2.904, 3.03], [2.142, 4.264, 0.87], [-0.002, -0.086, 5.0], [0.033, 1.705, 6.936], [2.132, 2.959, 6.9], [2.008, 4.41, 5.095], [-0.008, 5.647, 0.875], [0.007, 6.911, 3.099], [2.041, 8.431, 3.029], [2.015, 9.755, 0.867], [-0.023, 5.618, 5.018], [-0.001, 7.188, 6.774], [2.041, 8.405, 6.903], [2.163, 9.899, 5.096], [4.007, 0.08, 0.935], [4.109, 1.385, 3.125], [5.962, 2.834, 3.106], [5.837, 4.138, 1.004], [4.017, 0.019, 5.016], [3.996, 1.548, 6.79], [5.906, 2.901, 6.842], [5.982, 4.299, 4.972], [3.962, 5.695, 0.935], [3.979, 6.785, 2.99], [5.94, 8.401, 3.039], [5.963, 9.715, 0.875], [4.017, 5.636, 5.018], [4.003, 7.039, 6.933], [5.955, 8.383, 6.917], [5.841, 9.869, 5.112]]}}, "superlattice_before_relaxing": {"cell_A": [[7.992, 0.0, 0.0], [0.0, 11.302, 0.0], [0.0, 0.0, 31.872]], "symbols": ["Ge", "Ge", "Ge", "Ge", "Ge", "Ge", "Ge", "Ge", "Ge", "Ge", "Ge", "Ge", "Ge", "Ge", "Ge", "Ge", "Ge", "Ge", "Ge", "Ge", "Ge", "Ge", "Ge", "Ge", "Ge", "Ge", "Ge", "Ge", "Ge", "Ge", "Ge", "Ge", "Ge", "Ge", "Ge", "Ge", "Ge", "Ge", "Ge", "Ge", "Ge", "Ge", "Ge", "Ge", "Ge", "Ge", "Ge", "Ge", "Ge", "Ge", "Ge", "Ge", "Ge", "Ge", "Ge", "Ge", "Ge", "Ge", "Ge", "Ge", "Ge", "Ge", "Ge", "Ge", "Hg", "S", "Hg", "S", "Hg", "Se", "Zn", "S", "Hg", "S", "Hg", "S", "Zn", "S", "Zn", "S", "Hg", "S", "Zn", "Se", "Zn", "S", "Zn", "S", "Zn", "S", "Hg", "S", "Zn", "S", "Zn", "S", "Hg", "S", "Hg", "S", "Hg", "Se", "Zn", "S", "Hg", "S", "Hg", "S", "Zn", "S", "Zn", "S", "Hg", "S", "Zn", "Se", "Zn", "S", "Zn", "S", "Zn", "S", "Hg", "S", "Zn", "S", "Zn", "S"], "positions_A": [[0.0, 0.0, 0.999], [0.0, 1.413, 2.998], [1.998, 2.826, 2.998], [1.998, 4.238, 0.999], [0.0, 0.0, 4.996], [0.0, 1.413, 6.994], [1.998, 2.826, 6.994], [1.998, 4.238, 4.996], [0.0, 0.0, 8.993], [0.0, 1.413, 10.991], [1.998, 2.826, 10.991], [1.998, 4.238, 8.993], [0.0, 0.0, 12.99], [0.0, 1.413, 14.988], [1.998, 2.826, 14.988], [1.998, 4.238, 12.99], [0.0, 5.651, 0.999], [0.0, 7.064, 2.998], [1.998, 8.477, 2.998], [1.998, 9.889, 0.999], [0.0, 5.651, 4.996], [0.0, 7.064, 6.994], [1.998, 8.477, 6.994], [1.998, 9.889, 4.996], [0.0, 5.651, 8.993], [0.0, 7.064, 10.991], [1.998, 8.477, 10.991], [1.998, 9.889, 8.993], [0.0, 5.651, 12.99], [0.0, 7.064, 14.988], [1.998, 8.477, 14.988], [1.998, 9.889, 12.99], [3.996, 0.0, 0.999], [3.996, 1.413, 2.998], [5.994, 2.826, 2.998], [5.994, 4.238, 0.999], [3.996, 0.0, 4.996], [3.996, 1.413, 6.994], [5.994, 2.826, 6.994], [5.994, 4.238, 4.996], [3.996, 0.0, 8.993], [3.996, 1.413, 10.991], [5.994, 2.826, 10.991], [5.994, 4.238, 8.993], [3.996, 0.0, 12.99], [3.996, 1.413, 14.988], [5.994, 2.826, 14.988], [5.994, 4.238, 12.99], [3.996, 5.651, 0.999], [3.996, 7.064, 2.998], [5.994, 8.477, 2.998], [5.994, 9.889, 0.999], [3.996, 5.651, 4.996], [3.996, 7.064, 6.994], [5.994, 8.477, 6.994], [5.994, 9.889, 4.996], [3.996, 5.651, 8.993], [3.996, 7.064, 10.991], [5.994, 8.477, 10.991], [5.994, 9.889, 8.993], [3.996, 5.651, 12.99], [3.996, 7.064, 14.988], [5.994, 8.477, 14.988], [5.994, 9.889, 12.99], [7.96, 11.277, 16.956], [7.876, 1.517, 18.989], [2.025, 2.904, 19.017], [2.142, 4.264, 16.857], [7.99, 11.216, 20.987], [0.033, 1.705, 22.924], [2.132, 2.959, 22.888], [2.008, 4.41, 21.083], [7.984, 5.647, 16.863], [0.007, 6.911, 19.087], [2.041, 8.431, 19.016], [2.015, 9.755, 16.855], [7.968, 5.618, 21.006], [7.991, 7.188, 22.762], [2.041, 8.405, 22.89], [2.163, 9.899, 21.083], [4.007, 0.08, 16.923], [4.109, 1.385, 19.112], [5.962, 2.834, 19.094], [5.837, 4.138, 16.992], [4.017, 0.019, 21.003], [3.996, 1.548, 22.777], [5.906, 2.901, 22.83], [5.982, 4.299, 20.959], [3.962, 5.695, 16.922], [3.979, 6.785, 18.977], [5.94, 8.401, 19.026], [5.963, 9.715, 16.862], [4.017, 5.636, 21.006], [4.003, 7.039, 22.921], [5.955, 8.383, 22.904], [5.841, 9.869, 21.099], [7.96, 11.277, 24.898], [7.876, 1.517, 26.931], [2.025, 2.904, 26.959], [2.142, 4.264, 24.799], [7.99, 11.216, 28.93], [0.033, 1.705, 30.866], [2.132, 2.959, 30.83], [2.008, 4.41, 29.025], [7.984, 5.647, 24.805], [0.007, 6.911, 27.029], [2.041, 8.431, 26.958], [2.015, 9.755, 24.797], [7.968, 5.618, 28.948], [7.991, 7.188, 30.704], [2.041, 8.405, 30.832], [2.163, 9.899, 29.025], [4.007, 0.08, 24.865], [4.109, 1.385, 27.054], [5.962, 2.834, 27.036], [5.837, 4.138, 24.934], [4.017, 0.019, 28.945], [3.996, 1.548, 30.72], [5.906, 2.901, 30.772], [5.982, 4.299, 28.901], [3.962, 5.695, 24.864], [3.979, 6.785, 26.919], [5.94, 8.401, 26.969], [5.963, 9.715, 24.805], [4.017, 5.636, 28.948], [4.003, 7.039, 30.863], [5.955, 8.383, 30.846], [5.841, 9.869, 29.041]]}, "superlattice_after_relaxing": {"cell_A": [[7.992, 0.0, 0.0], [0.0, 11.302, 0.0], [0.0, 0.0, 31.872]], "symbols": ["Ge", "Ge", "Ge", "Ge", "Ge", "Ge", "Ge", "Ge", "Ge", "Ge", "Ge", "Ge", "Ge", "Ge", "Ge", "Ge", "Ge", "Ge", "Ge", "Ge", "Ge", "Ge", "Ge", "Ge", "Ge", "Ge", "Ge", "Ge", "Ge", "Ge", "Ge", "Ge", "Ge", "Ge", "Ge", "Ge", "Ge", "Ge", "Ge", "Ge", "Ge", "Ge", "Ge", "Ge", "Ge", "Ge", "Ge", "Ge", "Ge", "Ge", "Ge", "Ge", "Ge", "Ge", "Ge", "Ge", "Ge", "Ge", "Ge", "Ge", "Ge", "Ge", "Ge", "Ge", "Hg", "S", "Hg", "S", "Hg", "Se", "Zn", "S", "Hg", "S", "Hg", "S", "Zn", "S", "Zn", "S", "Hg", "S", "Zn", "Se", "Zn", "S", "Zn", "S", "Zn", "S", "Hg", "S", "Zn", "S", "Zn", "S", "Hg", "S", "Hg", "S", "Hg", "Se", "Zn", "S", "Hg", "S", "Hg", "S", "Zn", "S", "Zn", "S", "Hg", "S", "Zn", "Se", "Zn", "S", "Zn", "S", "Zn", "S", "Hg", "S", "Zn", "S", "Zn", "S"], "positions_A": [[0.006, 0.046, 1.085], [0.002, 1.618, 2.967], [1.996, 3.044, 2.979], [2.021, 4.344, 0.921], [-0.002, 0.214, 4.965], [-0.004, 1.641, 6.942], [1.997, 3.046, 6.973], [1.996, 4.445, 4.975], [-0.006, 0.218, 8.918], [-0.006, 1.622, 10.907], [1.987, 3.044, 10.965], [1.992, 4.462, 8.968], [0.002, 0.211, 12.891], [0.015, 1.657, 14.83], [2.022, 3.022, 14.881], [2.006, 4.512, 12.937], [0.003, 5.739, 0.999], [0.002, 7.286, 2.921], [1.998, 8.707, 2.981], [2.004, 9.944, 0.882], [-0.002, 5.856, 4.917], [-0.005, 7.279, 6.914], [1.997, 8.686, 6.972], [1.994, 10.102, 4.981], [-0.007, 5.871, 8.909], [-0.007, 7.296, 10.89], [1.991, 8.702, 10.972], [1.992, 10.111, 8.966], [-0.002, 5.897, 12.875], [0.003, 7.31, 14.841], [2.06, 8.6, 14.949], [2.008, 10.11, 12.99], [4.0, 0.072, 1.003], [3.996, 1.628, 2.918], [5.998, 3.042, 2.96], [5.977, 4.345, 0.898], [3.995, 0.208, 4.921], [3.991, 1.631, 6.914], [5.987, 3.045, 6.969], [5.993, 4.441, 4.964], [3.99, 0.22, 8.906], [3.991, 1.645, 10.886], [5.994, 3.048, 10.974], [5.988, 4.459, 8.968], [3.987, 0.221, 12.852], [3.99, 1.611, 14.824], [5.981, 2.984, 14.875], [5.978, 4.515, 12.956], [3.999, 5.767, 1.041], [3.999, 7.308, 2.953], [5.998, 8.708, 2.983], [5.997, 9.948, 0.887], [3.995, 5.854, 4.932], [3.993, 7.269, 6.938], [5.987, 8.687, 6.973], [5.995, 10.102, 4.984], [3.992, 5.872, 8.949], [3.994, 7.304, 10.934], [5.992, 8.71, 10.977], [5.988, 10.111, 8.966], [3.989, 5.93, 12.946], [3.991, 7.1, 15.091], [5.929, 8.584, 14.936], [5.977, 10.12, 12.996], [7.953, 11.385, 16.732], [7.86, 1.27, 19.05], [2.012, 2.603, 19.082], [2.078, 4.091, 16.912], [7.997, 10.953, 21.014], [0.036, 1.461, 22.953], [2.132, 2.715, 22.916], [2.016, 4.172, 21.122], [7.968, 5.775, 16.779], [0.011, 6.66, 19.206], [2.031, 8.171, 19.016], [1.998, 9.701, 16.973], [7.979, 5.384, 21.12], [7.998, 6.958, 22.864], [2.051, 8.178, 22.926], [2.171, 9.647, 21.109], [4.02, 0.158, 16.832], [4.117, 1.157, 19.23], [5.963, 2.575, 19.203], [5.903, 3.997, 17.096], [4.021, -0.227, 21.088], [4.0, 1.307, 22.861], [5.908, 2.66, 22.877], [5.984, 4.081, 21.028], [3.957, 5.525, 16.945], [3.977, 6.538, 19.052], [5.954, 8.131, 19.024], [5.985, 9.656, 16.968], [4.016, 5.405, 21.083], [4.01, 6.815, 22.983], [5.962, 8.163, 22.935], [5.842, 9.616, 21.118], [7.963, 11.07, 24.947], [7.881, 1.301, 26.995], [2.02, 2.702, 26.963], [2.14, 4.042, 24.819], [7.985, 10.99, 28.975], [0.01, 1.465, 30.964], [2.119, 2.808, 30.959], [2.009, 4.157, 29.063], [7.983, 5.427, 24.912], [0.018, 6.691, 27.146], [2.056, 8.199, 26.943], [2.02, 9.547, 24.821], [7.972, 5.375, 29.046], [7.989, 6.967, 30.849], [2.029, 8.353, 30.928], [2.16, 9.689, 29.003], [4.013, -0.133, 24.967], [4.106, 1.184, 27.148], [5.965, 2.611, 27.064], [5.845, 3.908, 24.975], [4.02, -0.203, 29.017], [4.007, 1.327, 30.86], [5.898, 2.825, 30.918], [5.988, 4.059, 28.927], [3.967, 5.455, 24.904], [3.978, 6.541, 26.965], [5.941, 8.149, 26.951], [5.968, 9.505, 24.831], [4.018, 5.379, 28.986], [4.007, 6.929, 30.85], [5.973, 8.347, 30.946], [5.842, 9.645, 29.01]]}, "run_times": ["r²SCAN+rVV10 relaxation of a strained layer in VASP, 2 runs (4 to 32 atoms): 121 to 3,044 s each on 16 vCPUs (AMD EPYC).", "r²SCAN and HSE06 levels of a strained layer in VASP, 2 runs (4 to 32 atoms): 413 to 2,200 s each on 16 vCPUs (AMD EPYC).", "r²SCAN levels of a strained layer, without and with spin–orbit coupling, in VASP, 2 runs (4 to 32 atoms): 45 to 547 s each on 16 vCPUs (AMD EPYC).", "r²SCAN relaxation of the superlattice in VASP (128 atoms): 3,156 s on 60 vCPUs (Intel Xeon)."]}